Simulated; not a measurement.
{"title": "Diffusion of Nb through orthorhombic MoN, by Mo vacancies", "series": ["Guests in orthorhombic MoN, on the Mo site", "Nb in conducting nitrides, on a metal's site"], "method": "Plane-wave PAW DFT in our DFT code, in a neutral periodic cell of the ideal crystal, of fixed size, at 0 K, with no zero-point energy or spin–orbit coupling. The learned potential PET-OMat-S 1.0 proposed starting structures, and gives none of the values. r²SCAN relaxed them with quicker settings: a 2×2×2 k-mesh, a smearing of 0.2 eV, coarser grids, larger cores for a host's late metals, and plane waves that fade out around 390 eV. r²SCAN's energies are single points at those structures, on a 7×7×6 mesh (interpolated from a coarser one) with that cutoff at 510 eV and a search for lower electronic and magnetic states, and are extrapolated from a smearing of 0.1 eV to none. PBEsol, RPBE and optB86b-vdW gave single points on the coarse mesh, with spin only where r²SCAN has moments and with those structures stretched to each one's own lattice, and take r²SCAN's correction for the mesh.", "search": "The potential found 20 forms and tried 115 paths between them. r²SCAN then made 18 relaxations, screened the saddles that could matter by single points, and made 20 climbing-image elastic bands, from bent starts. No saddle's vibrations were calculated. The search allows one vacancy, within 4.8 Å of the guest, and at most one host atom on a wrong site, so it leaves out clusters of vacancies. This is diffusion through the perfect lattice, while in a real film grain boundaries are often much faster.", "definitions": "The migration barrier is the highest saddle of the lowest path found on which the guest can travel without end, over the defect's lowest form. The pair has to travel as a whole, so the vacancy must also get round the guest, or leave it and come back. A binding energy is positive where the two attract. The activation energies are the highest saddle over the lone guest on its site, with and without the cost of making the vacancy, and hold at low temperature while few guests are paired. But where a vacancy costs less than the binding energy, most guests on these sites are paired in equilibrium, so the one with equilibrium vacancies counts from the pair, and equals the migration barrier. Clusters aren't allowed for. A guest that prefers another sort of site has to pay that difference too. A removed host atom goes to a reservoir at either of two limits. Each is where the host meets that pure element (body-centred cubic Mo; N₂ gas) or, if that comes first, where the other element's vacancies cost nothing. Each method has its own limits, which are named as in r²SCAN. These are outer bounds, which ignore antisites, the host's other compounds and any that the guest would form. A relaxation volume is by how much the defect would swell the crystal at a fixed shape (which the bulk modulus also assumes), and directions are on the conventional cell's three axes.", "known_errors": "Against measurements, the main method's activation energies with equilibrium vacancies, taken at a pure element's chemical potential or midway between the two and not at these records' narrower limits, were 51% off on average (2.25 eV, and at worst 101% too high, for Mo in MoSi₂) for 10 cases in TiC, ZrC, NbC, NiAl, MoSi₂, TiSi₂, CoSi₂ and TiN, and 9 were too high. That misses our mark for the values. The other functionals erred alike. The cell's size and the search's limits explain a part. The rest, which wasn't tested, is probably that real samples are off stoichiometry, and diffuse by clusters of defects or along boundaries. So diffusion in a real film may be many decades faster. The barrier wasn't checked apart from the other terms. In tests, a final mesh 1.6 times as dense moved 9 barriers by 0.01 eV on average (0.4% of their size, and 0.03 eV at most), and 21 vacancies' formation energies by 0.03 eV on average (1.4% of their size, and 0.13 eV at most). Cells of twice the size moved 14 barriers by 0.09 eV on average (3.0% of their size, and 0.39 eV at most), and 12 vacancies' formation energies by 0.07 eV on average (2.3% of their size, and 0.29 eV at most). VASP in our DFT code's place moved 7 barriers by 0.01 eV on average (0.3% of their size, and 0.02 eV at most), and 4 vacancies' formation energies by 0.01 eV on average (0.3% of their size, and 0.02 eV at most). The search can miss a lower path or form. Of 53 routes that a test searched again, twice as hard and with other potentials, 4 ended with a saddle or a resting form over 0.1 eV lower, and 2 with one that much higher, by up to 23% of the barrier. Binding energies are less sure in proportion. The denser mesh moved 7 of them by 0.03 eV on average (9% of their size, and 0.06 eV at most), and the larger cells moved 10 by 0.04 eV (10%, and 0.14 eV at most).", "doubts": ["Some of these results are doubtful; see the notes after them."], "host": {"name": "orthorhombic MoN", "structure": "MnP type, a distortion of the NiAs stacking, as a model of the hexagonal δ phase, which is unstable at 0 K in r²SCAN", "space_group": "Pnma (62)", "r²SCAN lattice constants, Å": [5.619, 2.854, 5.016], "r²SCAN bulk modulus, GPa": 355, "supercell": "96 sites, at least 10.24 Å from their images", "formation energy, eV per atom": {"r²SCAN": -0.51, "PBEsol": -0.61, "RPBE": -0.22, "optB86b-vdW": -0.59}, "r²SCAN mean Bader charges, e": {"Mo": 1.48, "N": -1.48}, "r²SCAN chemical potentials, in eV from the pure elements'": {"Mo-rich": {"Mo": 0.0, "N": -1.03}, "N-rich": {"Mo": -1.03, "N": 0.0}}}, "values": {"migration barrier, eV": {"r²SCAN": 2.91, "PBEsol": 3.27, "RPBE": 2.89, "optB86b-vdW": 3.12}, "vacancy's formation energy, eV": {"against pure Mo": {"r²SCAN": 1.04, "PBEsol": 1.07, "RPBE": 0.53, "optB86b-vdW": 1.07}, "Mo-rich": {"r²SCAN": 1.04, "PBEsol": 1.07, "RPBE": 0.53, "optB86b-vdW": 1.07}, "N-rich": {"r²SCAN": 0.01, "PBEsol": 0.0, "RPBE": 0.09, "optB86b-vdW": 0.0}}, "activation energy with equilibrium vacancies, eV": {"Mo-rich": {"r²SCAN": 3.69, "PBEsol": 4.18, "RPBE": 3.23, "optB86b-vdW": 4.02}, "N-rich": {"r²SCAN": 2.91, "PBEsol": 3.27, "RPBE": 2.89, "optB86b-vdW": 3.12}}, "binding energy of the lowest pair, eV": {"r²SCAN": 0.26, "PBEsol": 0.16, "RPBE": 0.19, "optB86b-vdW": 0.17}, "activation energy at a fixed concentration of vacancies, eV": {"r²SCAN": 2.65, "PBEsol": 3.11, "RPBE": 2.7, "optB86b-vdW": 2.95}, "r²SCAN binding energy of a pair 4.04 Å apart, partly with the quicker settings, eV": 0.0, "the path's highest hop that moves the guest": {"in which": "the guest moves 2.54 Å", "its top over the lowest pair, eV": {"r²SCAN": 2.53, "PBEsol": 2.74, "RPBE": 2.48, "optB86b-vdW": 2.65}}, "directions": "That barrier is for travel along [0 1 0] or any equivalent. A vacancy that goes further than 4.8 Å from the guest wasn't tried, and might open more directions at that barrier.", "migration barrier in all three dimensions (an upper bound), eV": {"r²SCAN": 2.94, "PBEsol": 3.27, "RPBE": 2.89, "optB86b-vdW": 3.12}, "agreement": "r²SCAN, PBEsol, RPBE and optB86b-vdW put the migration barrier from 2.89 to 3.27 eV, a spread of 13% of r²SCAN's value."}, "rates": {"about": "Each is log₁₀ of a rate in s⁻¹, as ν exp(−E/kT) with that functional's energy. ν is 4.4 THz, the frequency in a sine-shaped well of the limiting hop's r²SCAN height, length and mass. That leaves out the entropy and the number of equivalent hops, which can add two or more decades, and an error of 0.1 eV is 0.75 decades at 400 °C.", "one pair's passages over the highest saddle": {"100 °C": {"r²SCAN": -26.7, "PBEsol": -31.6, "RPBE": -26.4, "optB86b-vdW": -29.5}, "400 °C": {"r²SCAN": -9.2, "PBEsol": -11.9, "RPBE": -9.0, "optB86b-vdW": -10.7}, "800 °C": {"r²SCAN": -1.0, "PBEsol": -2.7, "RPBE": -0.9, "optB86b-vdW": -2.0}}}, "the lowest form, in r²SCAN": {"form": "The guest is on a site of Mo, 0.06 Å from its centre. Empty site: Mo (2.6 Å from the guest).", "guest's nearest atoms' distances, Å": {"N": [2.11, 2.15, 2.19, 2.19, 2.21, 2.32], "Mo": [2.63]}, "guest's Bader charge, e": 1.96, "guest's Bader volume, Å³": 10.6, "guest's moment, μB": 0.0, "relaxation volume, Å³": -3.4, "atoms around the guest (x y z from it, Å)": "N 1.51 0.04 1.47; N -1.46 -1.45 0.60; N -1.52 1.43 0.65; N 1.30 1.41 -1.06; N 1.34 -1.44 -1.02; N -1.33 -0.01 -1.90; Mo 0.02 1.44 2.20; Mo 2.81 0.05 -0.32; Mo -2.81 -0.03 -0.36; Mo 0.00 2.84 -0.06; Mo 0.01 -2.94 -0.06; Mo 0.01 -1.49 -2.83; Mo 0.02 1.47 -2.86; N -1.33 0.03 3.15"}, "the highest saddle, in r²SCAN": {"on a hop in which": "an atom of Mo moves 2.74 Å", "that atom's nearest atoms' distances, Å": {"N": [1.97, 1.99, 2.31, 2.36], "Mo": [2.49]}, "guest's nearest atoms' distances, Å": {"N": [2.14, 2.14, 2.16, 2.19, 2.21, 2.33], "Mo": [2.68, 2.72, 2.76]}, "guest's Bader charge, e": 1.83, "guest's Bader volume, Å³": 10.5, "guest's moment, μB": -0.01, "relaxation volume, Å³": 0.2, "atoms around the guest (x y z from it, Å)": "N 1.40 1.35 -0.89; N 1.43 -0.21 1.58; N -1.49 1.35 0.80; N -1.31 -0.10 -1.75; N 1.30 -1.55 -0.89; N -1.72 -1.41 0.70; Mo 0.03 1.31 2.33; Mo -0.09 -2.39 1.30; Mo 0.02 2.76 0.07; Mo 2.81 -0.19 -0.19; Mo -2.83 0.00 -0.22; Mo 0.03 1.35 -2.67; Mo 0.02 -1.60 -2.69; N -1.32 2.73 -1.72"}, "path": {"about": "Energies here are r²SCAN's with the quicker settings, over form A, which is the lowest with the final ones. These hops can be repeated without end, and each round advances the guest by 1.43 Å along [0 1 0] on average.", "forms": {"A": {"energy, eV": 0.0, "form": "The guest is on a site of Mo, 0.06 Å from its centre. Empty site: Mo (2.6 Å from the guest)."}, "B": {"energy, eV": 0.1, "form": "The guest is on a site of Mo, 0.08 Å from its centre. Empty site: Mo (2.8 Å from the guest)."}, "C": {"energy, eV": 2.14, "form": "The guest is on a site of Mo, 0.06 Å from its centre. Empty or shared sites: Mo (2.8 Å from the guest), Mo (4.0 Å from the guest). An atom of Mo (3.1 Å from the guest) lies off the sites, 1.9 Å from an atom of N."}, "D": {"energy, eV": 0.27, "form": "The guest is on a site of Mo, 0.01 Å from its centre. Empty site: Mo (4.0 Å from the guest)."}, "E": {"energy, eV": 0.23, "form": "The guest is on a site of Mo, 0.05 Å from its centre. Empty site: Mo (4.0 Å from the guest)."}, "F": {"energy, eV": 0.3, "form": "The guest is on a site of Mo, 0.16 Å from its centre. Empty site: Mo (2.7 Å from the guest)."}}, "hops": [{"from": "A", "to": "B", "in which": "an atom of Mo moves 2.74 Å", "top, eV": 2.92}, {"from": "B", "to": "C", "in which": "an atom of Mo moves 1.31 Å", "top, eV": 2.43}, {"from": "C", "to": "D", "in which": "an atom of Mo moves 1.32 Å", "top, eV": 2.25}, {"from": "D", "to": "E", "in which": "an atom of Mo moves 2.7 Å", "top, eV": 2.85}, {"from": "E", "to": "F", "in which": "an atom of Mo moves 2.69 Å", "top, eV": 2.92}, {"from": "F", "to": "E", "in which": "an atom of Mo moves 2.69 Å", "top, eV": 2.92}, {"from": "E", "to": "D", "in which": "an atom of Mo moves 2.7 Å", "top, eV": 2.85}, {"from": "D", "to": "C", "in which": "an atom of Mo moves 1.32 Å", "top, eV": 2.25}, {"from": "C", "to": "B", "in which": "an atom of Mo moves 1.31 Å", "top, eV": 2.43}, {"from": "B", "to": "A", "in which": "an atom of Mo moves 2.74 Å", "top, eV": 2.92}, {"from": "A", "to": "A", "in which": "the guest moves 2.54 Å", "top, eV": 2.56}]}, "notes_on_the_results": {"doubts": ["With the quicker settings the perfect supercell distorts by itself, and gains 0.07 eV. Its defects may distort it differently, so their energies are uncertain by about that much."]}, "run_times": ["r²SCAN relaxation of the perfect supercell, in our DFT code (96 atoms): 48 s on 16 vCPUs (AMD EPYC).", "r²SCAN single points at the full cutoff, on the fine mesh with a search for lower electronic states, and on the coarse mesh, in our DFT code, 2 runs (95 to 96 atoms): 509 to 607 s each on 16 vCPUs (AMD EPYC).", "single points in PBEsol, RPBE, optB86b-vdW, in our DFT code, 2 runs (95 to 96 atoms): 63 to 98 s each on 8 vCPUs (AMD EPYC).", "relaxations of a reference crystal or molecule in each functional, in our DFT code, 8 runs (1 to 8 atoms): 6 to 66 s each on 8 vCPUs (AMD EPYC).", "a search for forms and paths with the learned potential PET-OMat-S 1.0, which only proposes structures (95 atoms): 1,132 s on 8 vCPUs (AMD EPYC).", "a stretch of the search for the lowest path, which is many r²SCAN relaxations and elastic bands, in our DFT code (95 atoms): 1,085 s on one H100.", "r²SCAN single points at the full cutoff, on the fine mesh with a search for lower electronic states, and on the coarse mesh, in our DFT code, 8 runs (95 to 96 atoms): 20 to 42 s each on one H100.", "single points in PBEsol, RPBE, optB86b-vdW, in our DFT code, 2 runs (95 to 96 atoms): 13 to 95 s each on one H100.", "a search for single sites' forms with the learned potential PET-OMat-S 1.0, which only proposes structures, 2 runs (95 to 96 atoms): 40 to 493 s each on 4 vCPUs (AMD EPYC).", "r²SCAN relaxations of one site, in our DFT code, 2 runs (95 to 96 atoms): 68 to 276 s each on 8 vCPUs (AMD EPYC, Intel Xeon 6975P-C)."]}